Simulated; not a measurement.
{"material": "amorphous Sc₀.₇In₀.₃O₁.₅ on GaN", "family": "amorphous insulators on GaN and silicon carbide", "design": {"channel": "GaN", "host": "Sc", "guest": "In", "share": 0.3, "nitrogen": 0}, "what": "one periodic stack of amorphous Sc₀.₇In₀.₃O₁.₅ and GaN(0001), with two interfaces", "formula": "Ga120In14Sc32H18N120O78", "method": "Quenched from the melt with the learned potential PET-MAD, and partly relaxed in r²SCAN with the channel's inner planes held. The barriers use this stack's line-up, HSE06 edges for the channel, and dielectric-dependent PBE0 edges for the vibrating glass. The channel is two mirrored halves, whose backs are capped with hydrogen and face each other across a gap.", "check_against_measurements": {"summary": "Barriers for holes were compared with 18 photoemission values from three groups, mostly of simple oxides on GaN. A change of insulator within one group's values was 0.63 eV off, against 1.03 eV for predicting no change, but among the metal oxides alone it was hardly better than predicting no change. Barriers for electrons failed the same check (1.6 eV off, no better than no change), and oxynitrides, the interface's own dipole and the other properties are unchecked.", "properties": {"barrier for holes": {"bar": "missed, with an error in a change of 0.63 eV, where 0.5 was allowed and predicting no change gives 1.03", "least_change_taken_as_resolved": "0.65 eV"}}, "failed": {"barrier for electrons": "an error in a change of 1.63 eV, against a bar of 0.50 and 1.60 for predicting no change"}}, "known_limit": "Against 12 measured cases on GaN and SiC, ten of this method's conduction edges were within about 0.8 eV, as often high as low. MgO's was about 3 eV too low, and that of an oxide of Al and Ti 1.5 eV too high. So a change in the barrier for electrons between insulators was no better than predicting none.", "caveats": ["By our own rule, a cell is partly crystallised if its cations' strongest Bragg peak is over half a perfect crystal's. Glassy ones have 0.15 to 0.4 of it, and some lie between.", "The hybrid's gaps of these glasses can miss those of real films by about 2 eV either way. Silica's is 9.9 eV against a measured 8.9 (Afanas'ev and Stesmans, 2000), and MgO's barriers on GaN are 2.3 eV for holes and 0.1 for electrons, against a measured 1.2 and 2.8 (Supardan and colleagues, 2019)."], "quench_ps": 13.8, "partly_crystallised": false, "strongest_bragg_peak_of_the_cations": 0.205, "barriers_ev": {"electrons": -0.016, "holes": 1.442}, "r2scan_gap_at_one_k_point_ev": 2.268, "largest_force_left_ev_angstrom": 0.095, "structure_from_learned_potential": {"lattice_angstrom": [[9.567, 5.524, 0.0], [-9.567, 5.524, 0.0], [0.0, 0.0, 47.102]], "sites_fractional": [["Ga", 0.0077, 0.5062, 0.5949], ["Ga", 0.1718, 0.8355, 0.5974], ["Ga", 0.0052, 0.0029, 0.5964], ["Ga", 0.1703, 0.3352, 0.5954], ["Ga", 0.3374, 0.6692, 0.5955], ["Ga", 0.3357, 0.1673, 0.5951], ["Ga", 0.5034, 0.5016, 0.5955], ["Ga", 0.671, 0.835, 0.5976], ["Ga", 0.5057, 0.0001, 0.5964], ["Ga", 0.6718, 0.3359, 0.5939], ["Ga", 0.8384, 0.6706, 0.596], ["Ga", 0.8362, 0.1673, 0.596], ["N", 0.1723, 0.6717, 0.5817], ["N", 0.3384, 0.0, 0.5825], ["N", 0.1695, 0.1683, 0.5818], ["N", 0.337, 0.5015, 0.5821], ["N", 0.5055, 0.8343, 0.5826], ["N", 0.5033, 0.335, 0.582], ["N", 0.6695, 0.6687, 0.5825], ["N", 0.8372, 0.0012, 0.5826], ["N", 0.6709, 0.1681, 0.5818], ["N", 0.8387, 0.5043, 0.5819], ["N", 0.0056, 0.8365, 0.5827], ["N", 0.0029, 0.3355, 0.5822], ["Ga", 0.1675, 0.6677, 0.5406], ["Ga", 0.3339, 0.9994, 0.541], ["Ga", 0.1667, 0.1666, 0.5406], ["Ga", 0.3337, 0.5002, 0.5407], ["Ga", 0.5012, 0.8337, 0.541], ["Ga", 0.5002, 0.3336, 0.5405], ["Ga", 0.6672, 0.6674, 0.541], ["Ga", 0.8337, 0.9999, 0.5411], ["Ga", 0.6672, 0.1664, 0.5405], ["Ga", 0.8342, 0.5009, 0.5405], ["Ga", 0.001, 0.8338, 0.5411], ["Ga", 0.0, 0.3334, 0.5407], ["N", 0.0, 0.5, 0.5269], ["N", 0.1667, 0.8333, 0.5269], ["N", 0.0, 0.0, 0.5269], ["N", 0.1667, 0.3333, 0.5269], ["N", 0.3333, 0.6667, 0.5269], ["N", 0.3333, 0.1667, 0.5269], ["N", 0.5, 0.5, 0.5269], ["N", 0.6667, 0.8333, 0.5269], ["N", 0.5, 0.0, 0.5269], ["N", 0.6667, 0.3333, 0.5269], ["N", 0.8333, 0.6667, 0.5269], ["N", 0.8333, 0.1667, 0.5269], ["Ga", 0.0, 0.5, 0.4854], ["Ga", 0.1667, 0.8333, 0.4854], ["Ga", 0.0, 0.0, 0.4854], ["Ga", 0.1667, 0.3333, 0.4854], ["Ga", 0.3333, 0.6667, 0.4854], ["Ga", 0.3333, 0.1667, 0.4854], ["Ga", 0.5, 0.5, 0.4854], ["Ga", 0.6667, 0.8333, 0.4854], ["Ga", 0.5, 0.0, 0.4854], ["Ga", 0.6667, 0.3333, 0.4854], ["Ga", 0.8333, 0.6667, 0.4854], ["Ga", 0.8333, 0.1667, 0.4854], ["N", 0.1667, 0.6667, 0.4718], ["N", 0.3333, 1.0, 0.4718], ["N", 0.1667, 0.1667, 0.4718], ["N", 0.3333, 0.5, 0.4718], ["N", 0.5, 0.8333, 0.4718], ["N", 0.5, 0.3333, 0.4718], ["N", 0.6667, 0.6667, 0.4718], ["N", 0.8333, 1.0, 0.4718], ["N", 0.6667, 0.1667, 0.4718], ["N", 0.8333, 0.5, 0.4718], ["N", 0.0, 0.8333, 0.4718], ["N", 1.0, 0.3333, 0.4718], ["Ga", 0.1667, 0.6667, 0.4303], ["Ga", 0.3333, 1.0, 0.4303], ["Ga", 0.1667, 0.1667, 0.4303], ["Ga", 0.3333, 0.5, 0.4303], ["Ga", 0.5, 0.8333, 0.4303], ["Ga", 0.5, 0.3333, 0.4303], ["Ga", 0.6667, 0.6667, 0.4303], ["Ga", 0.8333, 1.0, 0.4303], ["Ga", 0.6667, 0.1667, 0.4303], ["Ga", 0.8333, 0.5, 0.4303], ["Ga", 0.0, 0.8333, 0.4303], ["Ga", 1.0, 0.3333, 0.4303], ["N", 0.0, 0.5, 0.4167], ["N", 0.1667, 0.8333, 0.4167], ["N", 0.0, 0.0, 0.4167], ["N", 0.1667, 0.3333, 0.4167], ["N", 0.3333, 0.6667, 0.4167], ["N", 0.3333, 0.1667, 0.4167], ["N", 0.5, 0.5, 0.4167], ["N", 0.6667, 0.8333, 0.4167], ["N", 0.5, 0.0, 0.4167], ["N", 0.6667, 0.3333, 0.4167], ["N", 0.8333, 0.6667, 0.4167], ["N", 0.8333, 0.1667, 0.4167], ["Ga", 0.0, 0.5, 0.3751], ["Ga", 0.1667, 0.8333, 0.3751], ["Ga", 0.0, 0.0, 0.3751], ["Ga", 0.1667, 0.3333, 0.3751], ["Ga", 0.3333, 0.6667, 0.3751], ["Ga", 0.3333, 0.1667, 0.3751], ["Ga", 0.5, 0.5, 0.3751], ["Ga", 0.6667, 0.8333, 0.3751], ["Ga", 0.5, 0.0, 0.3751], ["Ga", 0.6667, 0.3333, 0.3751], ["Ga", 0.8333, 0.6667, 0.3751], ["Ga", 0.8333, 0.1667, 0.3751], ["N", 0.1667, 0.6667, 0.3615], ["N", 0.3333, 1.0, 0.3615], ["N", 0.1667, 0.1667, 0.3615], ["N", 0.3333, 0.5, 0.3615], ["N", 0.5, 0.8333, 0.3615], ["N", 0.5, 0.3333, 0.3615], ["N", 0.6667, 0.6667, 0.3615], ["N", 0.8333, 1.0, 0.3615], ["N", 0.6667, 0.1667, 0.3615], ["N", 0.8333, 0.5, 0.3615], ["N", 0.0, 0.8333, 0.3615], ["N", 1.0, 0.3333, 0.3615], ["H", 0.3333, 1.0, 0.3399], ["H", 0.1667, 0.1667, 0.3399], ["H", 0.3333, 0.5, 0.3399], ["H", 0.5, 0.8333, 0.3399], ["H", 0.6667, 0.6667, 0.3399], ["H", 0.6667, 0.1667, 0.3399], ["H", 0.8333, 0.5, 0.3399], ["H", 0.0, 0.8333, 0.3399], ["H", 1.0, 0.3333, 0.3399], ["Ga", 0.9999, 0.4988, 0.0013], ["Ga", 0.166, 0.8368, 0.9998], ["Ga", 0.0011, 0.9987, 0.0002], ["Ga", 0.1691, 0.3351, 0.9991], ["Ga", 0.3358, 0.6689, 0.9994], ["Ga", 0.3315, 0.1668, 0.9985], ["Ga", 0.5023, 0.5033, 0.9991], ["Ga", 0.6665, 0.8322, 0.9995], ["Ga", 0.5009, 0.0012, 0.9998], ["Ga", 0.6658, 0.334, 0.0016], ["Ga", 0.8358, 0.6671, 0.9985], ["Ga", 0.8347, 0.1677, 0.0016], ["N", 0.1681, 0.6689, 0.0128], ["N", 0.334, 0.0022, 0.0131], ["N", 0.1676, 0.1678, 0.0134], ["N", 0.3347, 0.5017, 0.0129], ["N", 0.4999, 0.8341, 0.0136], ["N", 0.4976, 0.3339, 0.013], ["N", 0.6683, 0.6673, 0.0133], ["N", 0.8335, 0.9993, 0.0134], ["N", 0.6678, 0.1678, 0.0143], ["N", 0.834, 0.4999, 0.0141], ["N", 0.9992, 0.8328, 0.0138], ["N", 0.0029, 0.3335, 0.014], ["Ga", 0.1675, 0.6675, 0.0547], ["Ga", 0.3336, 0.0006, 0.0547], ["Ga", 0.1672, 0.167, 0.0547], ["Ga", 0.3336, 0.5002, 0.0546], ["Ga", 0.5, 0.8334, 0.0549], ["Ga", 0.499, 0.3333, 0.0547], ["Ga", 0.6671, 0.6667, 0.0546], ["Ga", 0.8334, 0.9994, 0.055], ["Ga", 0.6666, 0.1666, 0.0554], ["Ga", 0.8336, 0.5005, 0.0552], ["Ga", 0.9996, 0.8328, 0.055], ["Ga", 0.001, 0.3334, 0.0553], ["N", 0.0, 0.5, 0.0687], ["N", 0.1667, 0.8333, 0.0687], ["N", 0.0, 0.0, 0.0687], ["N", 0.1667, 0.3333, 0.0687], ["N", 0.3333, 0.6667, 0.0687], ["N", 0.3333, 0.1667, 0.0687], ["N", 0.5, 0.5, 0.0687], ["N", 0.6667, 0.8333, 0.0687], ["N", 0.5, 0.0, 0.0687], ["N", 0.6667, 0.3333, 0.0687], ["N", 0.8333, 0.6667, 0.0687], ["N", 0.8333, 0.1667, 0.0687], ["Ga", 0.0, 0.5, 0.1103], ["Ga", 0.1667, 0.8333, 0.1103], ["Ga", 0.0, 0.0, 0.1103], ["Ga", 0.1667, 0.3333, 0.1103], ["Ga", 0.3333, 0.6667, 0.1103], ["Ga", 0.3333, 0.1667, 0.1103], ["Ga", 0.5, 0.5, 0.1103], ["Ga", 0.6667, 0.8333, 0.1103], ["Ga", 0.5, 0.0, 0.1103], ["Ga", 0.6667, 0.3333, 0.1103], ["Ga", 0.8333, 0.6667, 0.1103], ["Ga", 0.8333, 0.1667, 0.1103], ["N", 0.1667, 0.6667, 0.1239], ["N", 0.3333, 1.0, 0.1239], ["N", 0.1667, 0.1667, 0.1239], ["N", 0.3333, 0.5, 0.1239], ["N", 0.5, 0.8333, 0.1239], ["N", 0.5, 0.3333, 0.1239], ["N", 0.6667, 0.6667, 0.1239], ["N", 0.8333, 1.0, 0.1239], ["N", 0.6667, 0.1667, 0.1239], ["N", 0.8333, 0.5, 0.1239], ["N", 0.0, 0.8333, 0.1239], ["N", 1.0, 0.3333, 0.1239], ["Ga", 0.1667, 0.6667, 0.1654], ["Ga", 0.3333, 1.0, 0.1654], ["Ga", 0.1667, 0.1667, 0.1654], ["Ga", 0.3333, 0.5, 0.1654], ["Ga", 0.5, 0.8333, 0.1654], ["Ga", 0.5, 0.3333, 0.1654], ["Ga", 0.6667, 0.6667, 0.1654], ["Ga", 0.8333, 1.0, 0.1654], ["Ga", 0.6667, 0.1667, 0.1654], ["Ga", 0.8333, 0.5, 0.1654], ["Ga", 0.0, 0.8333, 0.1654], ["Ga", 1.0, 0.3333, 0.1654], ["N", 0.0, 0.5, 0.179], ["N", 0.1667, 0.8333, 0.179], ["N", 0.0, 0.0, 0.179], ["N", 0.1667, 0.3333, 0.179], ["N", 0.3333, 0.6667, 0.179], ["N", 0.3333, 0.1667, 0.179], ["N", 0.5, 0.5, 0.179], ["N", 0.6667, 0.8333, 0.179], ["N", 0.5, 0.0, 0.179], ["N", 0.6667, 0.3333, 0.179], ["N", 0.8333, 0.6667, 0.179], ["N", 0.8333, 0.1667, 0.179], ["Ga", 0.0, 0.5, 0.2206], ["Ga", 0.1667, 0.8333, 0.2206], ["Ga", 0.0, 0.0, 0.2206], ["Ga", 0.1667, 0.3333, 0.2206], ["Ga", 0.3333, 0.6667, 0.2206], ["Ga", 0.3333, 0.1667, 0.2206], ["Ga", 0.5, 0.5, 0.2206], ["Ga", 0.6667, 0.8333, 0.2206], ["Ga", 0.5, 0.0, 0.2206], ["Ga", 0.6667, 0.3333, 0.2206], ["Ga", 0.8333, 0.6667, 0.2206], ["Ga", 0.8333, 0.1667, 0.2206], ["N", 0.1667, 0.6667, 0.2341], ["N", 0.3333, 1.0, 0.2341], ["N", 0.1667, 0.1667, 0.2341], ["N", 0.3333, 0.5, 0.2341], ["N", 0.5, 0.8333, 0.2341], ["N", 0.5, 0.3333, 0.2341], ["N", 0.6667, 0.6667, 0.2341], ["N", 0.8333, 1.0, 0.2341], ["N", 0.6667, 0.1667, 0.2341], ["N", 0.8333, 0.5, 0.2341], ["N", 0.0, 0.8333, 0.2341], ["N", 1.0, 0.3333, 0.2341], ["H", 0.3333, 1.0, 0.2558], ["H", 0.1667, 0.1667, 0.2558], ["H", 0.3333, 0.5, 0.2558], ["H", 0.5, 0.8333, 0.2558], ["H", 0.6667, 0.6667, 0.2558], ["H", 0.6667, 0.1667, 0.2558], ["H", 0.8333, 0.5, 0.2558], ["H", 0.0, 0.8333, 0.2558], ["H", 1.0, 0.3333, 0.2558], ["O", 0.0082, 0.1696, 0.8487], ["O", 0.8304, 0.6804, 0.6348], ["Sc", 0.0279, 0.3475, 0.833], ["O", 0.4051, 0.5164, 0.9057], ["O", 0.662, 0.1591, 0.6867], ["Sc", 0.6976, 0.2774, 0.8788], ["Sc", 0.8648, 0.0371, 0.8163], ["O", 0.0015, 0.4871, 0.9617], ["O", 0.5654, 0.7289, 0.7477], ["O", 0.4129, 0.1467, 0.738], ["Sc", 0.1502, 0.9816, 0.9322], ["O", 0.0973, 0.6531, 0.6985], ["O", 0.1412, 0.1592, 0.912], ["O", 0.547, 0.8522, 0.9108], ["Sc", 0.8414, 0.5214, 0.7699], ["Sc", 0.9183, 0.6727, 0.8957], ["In", 0.6342, 0.5993, 0.7293], ["In", 0.8741, 0.2039, 0.7582], ["O", 0.842, 0.1737, 0.9615], ["O", 0.0149, 0.0085, 0.6363], ["O", 0.9352, 0.232, 0.7997], ["O", 0.5079, 0.3322, 0.9128], ["O", 0.859, 0.0131, 0.6832], ["O", 0.3283, 0.1621, 0.9584], ["O", 0.7367, 0.6737, 0.6893], ["O", 0.4188, 0.0553, 0.7922], ["In", 0.5064, 0.1659, 0.6547], ["O", 0.9095, 0.6688, 0.8528], ["Sc", 0.976, 0.0378, 0.8817], ["O", 0.0007, 0.5545, 0.805], ["Sc", 0.0608, 0.7769, 0.8204], ["O", 0.8958, 0.4036, 0.7401], ["Sc", 0.9395, 0.6861, 0.7024], ["O", 0.3475, 0.03, 0.6844], ["Sc", 0.6619, 0.98, 0.6633], ["O", 0.2633, 0.5631, 0.6884], ["Sc", 0.2734, 0.9574, 0.76], ["O", 0.6619, 0.3336, 0.9618], ["O", 0.8581, 0.6844, 0.742], ["Sc", 0.3945, 0.6808, 0.722], ["O", 0.5214, 0.0222, 0.9613], ["Sc", 0.1995, 0.6307, 0.7856], ["O", 0.6716, 0.1752, 0.9168], ["Sc", 0.8243, 0.3409, 0.9416], ["In", 0.4827, 0.0047, 0.7117], ["In", 0.3291, 0.3367, 0.9326], ["O", 0.4055, 0.768, 0.7991], ["O", 0.9902, 0.3314, 0.6808], ["O", 0.7883, 0.9094, 0.8558], ["O", 0.5022, 0.4978, 0.6355], ["O", 0.0336, 0.2377, 0.7323], ["Sc", 0.4643, 0.9624, 0.8251], ["O", 0.436, 0.8071, 0.8585], ["O", 0.328, 0.6611, 0.6344], ["Sc", 0.0824, 0.4534, 0.7152], ["Sc", 0.9199, 0.851, 0.7715], ["O", 0.1752, 0.8321, 0.6372], ["O", 0.6822, 0.341, 0.6337], ["O", 0.8318, 0.4874, 0.6823], ["O", 0.5363, 0.0123, 0.6351], ["In", 0.294, 0.8555, 0.8815], ["O", 0.1667, 0.3251, 0.9597], ["O", 0.7197, 0.3496, 0.7942], ["O", 0.8277, 0.6461, 0.9605], ["O", 0.8467, 0.0575, 0.9087], ["Sc", 0.6762, 0.5085, 0.9381], ["Sc", 0.0168, 0.1869, 0.6591], ["In", 0.0181, 0.0526, 0.7158], ["Sc", 0.5906, 0.8959, 0.771], ["O", 0.6457, 0.4141, 0.7455], ["O", 0.818, 0.9621, 0.7715], ["O", 0.4293, 0.4822, 0.7141], ["O", 0.8475, 0.1762, 0.6358], ["O", 0.3293, 0.0037, 0.9114], ["O", 0.0925, 0.9778, 0.7488], ["Sc", 0.4078, 0.6526, 0.8325], ["Sc", 0.4924, 0.6777, 0.935], ["O", 0.6363, 0.3945, 0.8576], ["O", 0.505, 0.5118, 0.9592], ["O", 0.965, 0.9057, 0.8139], ["O", 0.6516, 0.9736, 0.8118], ["O", 0.0153, 0.007, 0.9611], ["Sc", 0.0019, 0.1545, 0.9413], ["Sc", 0.5665, 0.2167, 0.7704], ["O", 0.5173, 0.8522, 0.6928], ["O", 0.0157, 0.8791, 0.6872], ["O", 0.1218, 0.6896, 0.9015], ["O", 0.0124, 0.8831, 0.8995], ["In", 0.3686, 0.2702, 0.7094], ["O", 0.585, 0.0817, 0.86], ["Sc", 0.868, 0.3595, 0.6546], ["O", 0.8115, 0.6481, 0.7982], ["In", 0.673, 0.5104, 0.6579], ["O", 0.159, 0.8378, 0.9605], ["O", 0.2438, 0.8741, 0.8401], ["O", 0.0188, 0.5204, 0.6343], ["In", 0.8104, 0.4656, 0.8305], ["O", 0.2182, 0.5123, 0.8216], ["O", 0.3329, 0.6664, 0.9591], ["In", 0.158, 0.6658, 0.9432], ["Sc", 0.5462, 0.4878, 0.8804], ["Sc", 0.1844, 0.9989, 0.6597], ["O", 0.3899, 0.8632, 0.745], ["O", 0.2188, 0.565, 0.7479], ["In", 0.3395, 0.4997, 0.6558], ["O", 0.8771, 0.3536, 0.8563], ["O", 0.6553, 0.1067, 0.7518], ["O", 0.1805, 0.1746, 0.6862], ["O", 0.556, 0.6081, 0.8441], ["In", 0.714, 0.3349, 0.712], ["Sc", 0.6708, 0.0026, 0.939], ["Sc", 0.1787, 0.6711, 0.6584], ["O", 0.1361, 0.7891, 0.781], ["In", 0.7679, 0.7306, 0.8353], ["O", 0.333, 0.1517, 0.6337], ["Sc", 0.4864, 0.1519, 0.9351], ["Sc", 0.8458, 0.8425, 0.6597], ["O", 0.7089, 0.6272, 0.9018], ["Sc", 0.6373, 0.9416, 0.8745], ["O", 0.8216, 0.4637, 0.9116], ["O", 0.5463, 0.3324, 0.6848], ["O", 0.691, 0.8524, 0.6369], ["O", 0.6473, 0.8318, 0.9608], ["O", 0.1739, 0.3323, 0.6346]]}, "structure_after_r2scan": {"lattice_angstrom": [[9.567, 5.524, 0.0], [-9.567, 5.524, 0.0], [0.0, 0.0, 47.102]], "sites_fractional": [["Ga", 0.0048, 0.5049, 0.5948], ["Ga", 0.1698, 0.8347, 0.5974], ["Ga", 0.0022, 0.0021, 0.596], ["Ga", 0.1692, 0.3354, 0.5963], ["Ga", 0.3345, 0.6669, 0.5967], ["Ga", 0.3323, 0.1665, 0.595], ["Ga", 0.4997, 0.5012, 0.5957], ["Ga", 0.6678, 0.8342, 0.5972], ["Ga", 0.5034, 0.9992, 0.596], ["Ga", 0.6689, 0.3347, 0.5935], ["Ga", 0.8357, 0.6698, 0.5958], ["Ga", 0.8341, 0.1669, 0.5957], ["N", 0.1705, 0.6707, 0.5821], ["N", 0.3361, 0.9995, 0.5825], ["N", 0.1668, 0.1683, 0.582], ["N", 0.3341, 0.5008, 0.5822], ["N", 0.5017, 0.8324, 0.5828], ["N", 0.5005, 0.3345, 0.5821], ["N", 0.667, 0.6681, 0.5825], ["N", 0.8346, 0.0004, 0.5826], ["N", 0.6687, 0.1673, 0.5816], ["N", 0.8362, 0.5034, 0.5819], ["N", 0.0039, 0.8359, 0.5828], ["N", 0.0018, 0.3351, 0.5824], ["Ga", 0.1677, 0.6679, 0.5408], ["Ga", 0.3336, 0.9993, 0.541], ["Ga", 0.1664, 0.167, 0.5407], ["Ga", 0.3333, 0.5002, 0.5408], ["Ga", 0.5003, 0.833, 0.5411], ["Ga", 0.4997, 0.3336, 0.5405], ["Ga", 0.6666, 0.6672, 0.541], ["Ga", 0.8334, 0.9998, 0.541], ["Ga", 0.6669, 0.1662, 0.5404], ["Ga", 0.8341, 0.501, 0.5404], ["Ga", 0.001, 0.8339, 0.5411], ["Ga", 0.0004, 0.3334, 0.5409], ["N", 0.0, 0.5, 0.5269], ["N", 0.1667, 0.8333, 0.5269], ["N", 0.0, 0.0, 0.5269], ["N", 0.1667, 0.3333, 0.5269], ["N", 0.3333, 0.6667, 0.5269], ["N", 0.3333, 0.1667, 0.5269], ["N", 0.5, 0.5, 0.5269], ["N", 0.6667, 0.8333, 0.5269], ["N", 0.5, 0.0, 0.5269], ["N", 0.6667, 0.3333, 0.5269], ["N", 0.8333, 0.6667, 0.5269], ["N", 0.8333, 0.1667, 0.5269], ["Ga", 0.0, 0.5, 0.4854], ["Ga", 0.1667, 0.8333, 0.4854], ["Ga", 0.0, 0.0, 0.4854], ["Ga", 0.1667, 0.3333, 0.4854], ["Ga", 0.3333, 0.6667, 0.4854], ["Ga", 0.3333, 0.1667, 0.4854], ["Ga", 0.5, 0.5, 0.4854], ["Ga", 0.6667, 0.8333, 0.4854], ["Ga", 0.5, 0.0, 0.4854], ["Ga", 0.6667, 0.3333, 0.4854], ["Ga", 0.8333, 0.6667, 0.4854], ["Ga", 0.8333, 0.1667, 0.4854], ["N", 0.1667, 0.6667, 0.4718], ["N", 0.3333, 1.0, 0.4718], ["N", 0.1667, 0.1667, 0.4718], ["N", 0.3333, 0.5, 0.4718], ["N", 0.5, 0.8333, 0.4718], ["N", 0.5, 0.3333, 0.4718], ["N", 0.6667, 0.6667, 0.4718], ["N", 0.8333, 1.0, 0.4718], ["N", 0.6667, 0.1667, 0.4718], ["N", 0.8333, 0.5, 0.4718], ["N", 0.0, 0.8333, 0.4718], ["N", 1.0, 0.3333, 0.4718], ["Ga", 0.1667, 0.6667, 0.4303], ["Ga", 0.3333, 1.0, 0.4303], ["Ga", 0.1667, 0.1667, 0.4303], ["Ga", 0.3333, 0.5, 0.4303], ["Ga", 0.5, 0.8333, 0.4303], ["Ga", 0.5, 0.3333, 0.4303], ["Ga", 0.6667, 0.6667, 0.4303], ["Ga", 0.8333, 1.0, 0.4303], ["Ga", 0.6667, 0.1667, 0.4303], ["Ga", 0.8333, 0.5, 0.4303], ["Ga", 0.0, 0.8333, 0.4303], ["Ga", 1.0, 0.3333, 0.4303], ["N", 0.0, 0.5, 0.4167], ["N", 0.1667, 0.8333, 0.4167], ["N", 0.0, 0.0, 0.4167], ["N", 0.1667, 0.3333, 0.4167], ["N", 0.3333, 0.6667, 0.4167], ["N", 0.3333, 0.1667, 0.4167], ["N", 0.5, 0.5, 0.4167], ["N", 0.6667, 0.8333, 0.4167], ["N", 0.5, 0.0, 0.4167], ["N", 0.6667, 0.3333, 0.4167], ["N", 0.8333, 0.6667, 0.4167], ["N", 0.8333, 0.1667, 0.4167], ["Ga", 0.0, 0.5, 0.3751], ["Ga", 0.1667, 0.8333, 0.3751], ["Ga", 0.0, 0.0, 0.3751], ["Ga", 0.1667, 0.3333, 0.3751], ["Ga", 0.3333, 0.6667, 0.3751], ["Ga", 0.3333, 0.1667, 0.3751], ["Ga", 0.5, 0.5, 0.3751], ["Ga", 0.6667, 0.8333, 0.3751], ["Ga", 0.5, 0.0, 0.3751], ["Ga", 0.6667, 0.3333, 0.3751], ["Ga", 0.8333, 0.6667, 0.3751], ["Ga", 0.8333, 0.1667, 0.3751], ["N", 0.1667, 0.6667, 0.3615], ["N", 0.3333, 1.0, 0.3615], ["N", 0.1667, 0.1667, 0.3615], ["N", 0.3333, 0.5, 0.3615], ["N", 0.5, 0.8333, 0.3615], ["N", 0.5, 0.3333, 0.3615], ["N", 0.6667, 0.6667, 0.3615], ["N", 0.8333, 1.0, 0.3615], ["N", 0.6667, 0.1667, 0.3615], ["N", 0.8333, 0.5, 0.3615], ["N", 0.0, 0.8333, 0.3615], ["N", 1.0, 0.3333, 0.3615], ["H", 0.3333, 1.0, 0.3399], ["H", 0.1667, 0.1667, 0.3399], ["H", 0.3333, 0.5, 0.3399], ["H", 0.5, 0.8333, 0.3399], ["H", 0.6667, 0.6667, 0.3399], ["H", 0.6667, 0.1667, 0.3399], ["H", 0.8333, 0.5, 0.3399], ["H", 0.0, 0.8333, 0.3399], ["H", 1.0, 0.3333, 0.3399], ["Ga", 0.9963, 0.4954, 0.0008], ["Ga", 0.1635, 0.8345, 0.9999], ["Ga", 0.9984, 0.9965, 0.0007], ["Ga", 0.1665, 0.3331, 0.9995], ["Ga", 0.333, 0.6667, 0.9991], ["Ga", 0.3286, 0.1645, 0.999], ["Ga", 0.4996, 0.5014, 0.9992], ["Ga", 0.6637, 0.8303, 0.999], ["Ga", 0.4985, 0.9986, 0.9997], ["Ga", 0.6631, 0.3317, 0.0014], ["Ga", 0.8329, 0.6647, 0.998], ["Ga", 0.8312, 0.1656, 0.0015], ["N", 0.1651, 0.6658, 0.0125], ["N", 0.3318, 1.0, 0.0131], ["N", 0.1652, 0.1659, 0.0137], ["N", 0.3327, 0.5004, 0.0129], ["N", 0.4975, 0.8319, 0.0134], ["N", 0.4955, 0.3323, 0.013], ["N", 0.6664, 0.6659, 0.013], ["N", 0.8306, 0.9973, 0.0133], ["N", 0.6649, 0.1658, 0.0142], ["N", 0.8314, 0.4979, 0.0138], ["N", 0.9965, 0.8301, 0.0137], ["N", 1.0, 0.3313, 0.014], ["Ga", 0.1669, 0.6669, 0.0546], ["Ga", 0.3333, 0.0003, 0.0547], ["Ga", 0.1668, 0.1668, 0.0549], ["Ga", 0.3334, 0.5002, 0.0547], ["Ga", 0.4998, 0.8332, 0.0548], ["Ga", 0.4989, 0.3333, 0.0548], ["Ga", 0.6671, 0.6667, 0.0545], ["Ga", 0.8327, 0.9991, 0.0549], ["Ga", 0.6663, 0.1664, 0.0554], ["Ga", 0.8332, 0.5004, 0.055], ["Ga", 0.9991, 0.8324, 0.055], ["Ga", 0.0004, 0.3332, 0.0553], ["N", 0.0, 0.5, 0.0687], ["N", 0.1667, 0.8333, 0.0687], ["N", 0.0, 0.0, 0.0687], ["N", 0.1667, 0.3333, 0.0687], ["N", 0.3333, 0.6667, 0.0687], ["N", 0.3333, 0.1667, 0.0687], ["N", 0.5, 0.5, 0.0687], ["N", 0.6667, 0.8333, 0.0687], ["N", 0.5, 0.0, 0.0687], ["N", 0.6667, 0.3333, 0.0687], ["N", 0.8333, 0.6667, 0.0687], ["N", 0.8333, 0.1667, 0.0687], ["Ga", 0.0, 0.5, 0.1103], ["Ga", 0.1667, 0.8333, 0.1103], ["Ga", 0.0, 0.0, 0.1103], ["Ga", 0.1667, 0.3333, 0.1103], ["Ga", 0.3333, 0.6667, 0.1103], ["Ga", 0.3333, 0.1667, 0.1103], ["Ga", 0.5, 0.5, 0.1103], ["Ga", 0.6667, 0.8333, 0.1103], ["Ga", 0.5, 0.0, 0.1103], ["Ga", 0.6667, 0.3333, 0.1103], ["Ga", 0.8333, 0.6667, 0.1103], ["Ga", 0.8333, 0.1667, 0.1103], ["N", 0.1667, 0.6667, 0.1239], ["N", 0.3333, 1.0, 0.1239], ["N", 0.1667, 0.1667, 0.1239], ["N", 0.3333, 0.5, 0.1239], ["N", 0.5, 0.8333, 0.1239], ["N", 0.5, 0.3333, 0.1239], ["N", 0.6667, 0.6667, 0.1239], ["N", 0.8333, 1.0, 0.1239], ["N", 0.6667, 0.1667, 0.1239], ["N", 0.8333, 0.5, 0.1239], ["N", 0.0, 0.8333, 0.1239], ["N", 1.0, 0.3333, 0.1239], ["Ga", 0.1667, 0.6667, 0.1654], ["Ga", 0.3333, 1.0, 0.1654], ["Ga", 0.1667, 0.1667, 0.1654], ["Ga", 0.3333, 0.5, 0.1654], ["Ga", 0.5, 0.8333, 0.1654], ["Ga", 0.5, 0.3333, 0.1654], ["Ga", 0.6667, 0.6667, 0.1654], ["Ga", 0.8333, 1.0, 0.1654], ["Ga", 0.6667, 0.1667, 0.1654], ["Ga", 0.8333, 0.5, 0.1654], ["Ga", 0.0, 0.8333, 0.1654], ["Ga", 1.0, 0.3333, 0.1654], ["N", 0.0, 0.5, 0.179], ["N", 0.1667, 0.8333, 0.179], ["N", 0.0, 0.0, 0.179], ["N", 0.1667, 0.3333, 0.179], ["N", 0.3333, 0.6667, 0.179], ["N", 0.3333, 0.1667, 0.179], ["N", 0.5, 0.5, 0.179], ["N", 0.6667, 0.8333, 0.179], ["N", 0.5, 0.0, 0.179], ["N", 0.6667, 0.3333, 0.179], ["N", 0.8333, 0.6667, 0.179], ["N", 0.8333, 0.1667, 0.179], ["Ga", 0.0, 0.5, 0.2206], ["Ga", 0.1667, 0.8333, 0.2206], ["Ga", 0.0, 0.0, 0.2206], ["Ga", 0.1667, 0.3333, 0.2206], ["Ga", 0.3333, 0.6667, 0.2206], ["Ga", 0.3333, 0.1667, 0.2206], ["Ga", 0.5, 0.5, 0.2206], ["Ga", 0.6667, 0.8333, 0.2206], ["Ga", 0.5, 0.0, 0.2206], ["Ga", 0.6667, 0.3333, 0.2206], ["Ga", 0.8333, 0.6667, 0.2206], ["Ga", 0.8333, 0.1667, 0.2206], ["N", 0.1667, 0.6667, 0.2341], ["N", 0.3333, 1.0, 0.2341], ["N", 0.1667, 0.1667, 0.2341], ["N", 0.3333, 0.5, 0.2341], ["N", 0.5, 0.8333, 0.2341], ["N", 0.5, 0.3333, 0.2341], ["N", 0.6667, 0.6667, 0.2341], ["N", 0.8333, 1.0, 0.2341], ["N", 0.6667, 0.1667, 0.2341], ["N", 0.8333, 0.5, 0.2341], ["N", 0.0, 0.8333, 0.2341], ["N", 1.0, 0.3333, 0.2341], ["H", 0.3333, 1.0, 0.2558], ["H", 0.1667, 0.1667, 0.2558], ["H", 0.3333, 0.5, 0.2558], ["H", 0.5, 0.8333, 0.2558], ["H", 0.6667, 0.6667, 0.2558], ["H", 0.6667, 0.1667, 0.2558], ["H", 0.8333, 0.5, 0.2558], ["H", 0.0, 0.8333, 0.2558], ["H", 1.0, 0.3333, 0.2558], ["O", 0.9886, 0.1595, 0.8488], ["O", 0.8241, 0.6786, 0.6346], ["Sc", 0.0003, 0.3323, 0.8335], ["O", 0.3887, 0.5058, 0.9064], ["O", 0.65, 0.1538, 0.6875], ["Sc", 0.664, 0.2605, 0.8787], ["Sc", 0.8445, 0.0234, 0.8176], ["O", 0.9917, 0.4805, 0.9612], ["O", 0.5346, 0.7136, 0.747], ["O", 0.3887, 0.1382, 0.7385], ["Sc", 0.1377, 0.9736, 0.9327], ["O", 0.0806, 0.6492, 0.6989], ["O", 0.1328, 0.1519, 0.9126], ["O", 0.5411, 0.8436, 0.9091], ["Sc", 0.8117, 0.5136, 0.77], ["Sc", 0.9005, 0.6644, 0.8962], ["In", 0.6067, 0.5893, 0.7267], ["In", 0.8488, 0.196, 0.7587], ["O", 0.8331, 0.1686, 0.9615], ["O", 0.0057, 0.0055, 0.636], ["O", 0.9018, 0.215, 0.8006], ["O", 0.4983, 0.323, 0.9126], ["O", 0.844, 0.0077, 0.6828], ["O", 0.3218, 0.1576, 0.959], ["O", 0.7221, 0.6694, 0.6885], ["O", 0.3929, 0.0436, 0.7919], ["In", 0.4976, 0.1617, 0.6541], ["O", 0.8857, 0.6581, 0.8528], ["Sc", 0.9622, 0.0311, 0.883], ["O", 0.9697, 0.545, 0.8047], ["Sc", 0.0352, 0.7689, 0.8204], ["O", 0.8725, 0.396, 0.7408], ["Sc", 0.9237, 0.6832, 0.7026], ["O", 0.3371, 0.0374, 0.6851], ["Sc", 0.6497, 0.975, 0.6638], ["O", 0.245, 0.5643, 0.6891], ["Sc", 0.2465, 0.947, 0.7596], ["O", 0.6549, 0.3264, 0.9615], ["O", 0.8325, 0.6745, 0.7417], ["Sc", 0.3672, 0.6862, 0.7222], ["O", 0.5145, 0.0145, 0.961], ["Sc", 0.1692, 0.6189, 0.7857], ["O", 0.6592, 0.1669, 0.9162], ["Sc", 0.8155, 0.3339, 0.9404], ["In", 0.4696, 0.0046, 0.7125], ["In", 0.3201, 0.3282, 0.9333], ["O", 0.3758, 0.7568, 0.7985], ["O", 0.9794, 0.3284, 0.6808], ["O", 0.7746, 0.9001, 0.8572], ["O", 0.4948, 0.4982, 0.6355], ["O", 0.0076, 0.2283, 0.7329], ["Sc", 0.4275, 0.9452, 0.8247], ["O", 0.3997, 0.7847, 0.858], ["O", 0.3191, 0.6521, 0.6355], ["Sc", 0.0616, 0.4499, 0.7153], ["Sc", 0.8935, 0.8387, 0.7714], ["O", 0.1699, 0.8301, 0.6373], ["O", 0.6749, 0.3375, 0.6333], ["O", 0.8208, 0.4844, 0.6822], ["O", 0.5286, 0.0097, 0.635], ["In", 0.2728, 0.8494, 0.8817], ["O", 0.1614, 0.3216, 0.9603], ["O", 0.6892, 0.3434, 0.7942], ["O", 0.8211, 0.6405, 0.9599], ["O", 0.8459, 0.0584, 0.9108], ["Sc", 0.6663, 0.4997, 0.9383], ["Sc", 0.009, 0.1857, 0.6588], ["In", 0.998, 0.0478, 0.7158], ["Sc", 0.5707, 0.8817, 0.7728], ["O", 0.6189, 0.4063, 0.7444], ["O", 0.7884, 0.9469, 0.7724], ["O", 0.4109, 0.4679, 0.7059], ["O", 0.8414, 0.1762, 0.6354], ["O", 0.3166, 0.9983, 0.9116], ["O", 0.066, 0.9655, 0.7482], ["Sc", 0.3796, 0.6378, 0.8311], ["Sc", 0.4856, 0.672, 0.9347], ["O", 0.612, 0.3858, 0.8573], ["O", 0.4981, 0.5055, 0.9592], ["O", 0.9447, 0.8974, 0.8136], ["O", 0.622, 0.9409, 0.8155], ["O", 0.0077, 0.0009, 0.9616], ["Sc", 0.9957, 0.1508, 0.9424], ["Sc", 0.5392, 0.2067, 0.7704], ["O", 0.4995, 0.8505, 0.693], ["O", 0.002, 0.8741, 0.6865], ["O", 0.1048, 0.6813, 0.9019], ["O", 0.9991, 0.8754, 0.8999], ["In", 0.3535, 0.2525, 0.7066], ["O", 0.5472, 0.0621, 0.8598], ["Sc", 0.8583, 0.3562, 0.6544], ["O", 0.7833, 0.643, 0.7977], ["In", 0.6637, 0.5066, 0.6571], ["O", 0.1532, 0.833, 0.9606], ["O", 0.2189, 0.8658, 0.8402], ["O", 0.0099, 0.5167, 0.6343], ["In", 0.7857, 0.4528, 0.831], ["O", 0.1882, 0.5, 0.8206], ["O", 0.327, 0.6625, 0.9587], ["In", 0.1498, 0.6599, 0.9432], ["Sc", 0.5272, 0.4799, 0.881], ["Sc", 0.1707, 0.9929, 0.6592], ["O", 0.3584, 0.8544, 0.7435], ["O", 0.195, 0.5575, 0.7481], ["In", 0.3366, 0.4952, 0.6597], ["O", 0.8438, 0.3323, 0.8559], ["O", 0.6281, 0.0908, 0.7537], ["O", 0.1599, 0.1654, 0.6862], ["O", 0.5322, 0.6031, 0.8452], ["In", 0.6994, 0.3339, 0.7117], ["Sc", 0.665, 0.9962, 0.9374], ["Sc", 0.1687, 0.6646, 0.6587], ["O", 0.1105, 0.7797, 0.7812], ["In", 0.7436, 0.7193, 0.836], ["O", 0.3232, 0.1476, 0.6337], ["Sc", 0.4759, 0.1419, 0.936], ["Sc", 0.8342, 0.8387, 0.659], ["O", 0.6918, 0.6197, 0.9023], ["Sc", 0.6033, 0.9164, 0.8703], ["O", 0.8058, 0.4562, 0.9111], ["O", 0.5374, 0.3266, 0.6836], ["O", 0.6817, 0.8518, 0.6366], ["O", 0.6405, 0.827, 0.9602], ["O", 0.171, 0.3321, 0.6357]]}, "definitions": "The barrier for holes is the channel's valence edge less the insulator's, and that for electrons is the insulator's conduction edge less the channel's. By our own rule, the glass's valence edge passes over one filled level for every 20 anions, which in oxides usually puts it 0.2 to 0.7 eV under the highest, and with nitrogen can put it further. Its conduction edge passes over up to as many empty levels that are spread over fewer than ten atoms.", "run_times": ["r²SCAN and HSE06 on the channel's crystal (4 atoms): 11 s on 16 vCPUs (Intel Xeon).", "melt, quench and vibrations of the glass with PET-MAD, 6 runs (110 atoms): 2,743 to 2,932 s each on 4 vCPUs (AMD EPYC).", "r²SCAN relaxation of the glass in the DFT code, 6 runs (110 atoms): 139 to 456 s each on 16 vCPUs (AMD EPYC, Intel Xeon).", "levels of the glass in the DFT code, once with HSE06 and twice with dielectric-dependent PBE0, 6 runs (110 atoms): 276 to 1,005 s each on 16 vCPUs (AMD EPYC, Intel Xeon).", "melt and quench of the insulator on the channel with PET-MAD, 10 runs (292 atoms): 1,106 to 3,552 s each on 16 vCPUs (AMD EPYC).", "r²SCAN relaxation of the stack in the DFT code, 10 runs (382 atoms): 344 to 831 s each on 16 vCPUs (AMD EPYC)."]}